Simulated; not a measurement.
{"title": "First ligand exchange, on hydroxylated β-Ga₂O₃(010), with 5.8 terminal OH and 5.8 bridging OH per nm²: ZrCl₄ binds at O–H and loses Cl as HCl", "sort": "first ligand exchange", "process": "Steps of this sort occur in a precursor's half-cycle of atomic layer deposition. These molecules and this surface are one of many combinations that were calculated for comparison, and need not be a working process.", "equation": "O–H* + ZrCl₄ → O–ZrCl₃* + HCl", "notation": "A star marks what is bound to the surface.", "surface": "hydroxylated β-Ga₂O₃(010), with 5.8 terminal OH and 5.8 bridging OH per nm²", "molecules": ["ZrCl₄, zirconium tetrachloride", "HCl, hydrogen chloride"], "series": [{"series": "on several surfaces: ZrCl₄ binds at X–H and loses Cl as HCl", "what_changes": "the surface", "here": "hydroxylated β-Ga₂O₃(010), with 5.8 terminal OH and 5.8 bridging OH per nm²"}, {"series": "on hydroxylated β-Ga₂O₃(010), with 5.8 terminal OH and 5.8 bridging OH per nm²: MCl₄ binds at O–H and loses Cl as HCl", "what_changes": "the central atom M", "here": "Zr"}, {"series": "on hydroxylated β-Ga₂O₃(010), with 5.8 terminal OH and 5.8 bridging OH per nm²: ZrL₄ binds at O–H and loses L as HL", "what_changes": "the ligand L", "here": "Cl"}], "method": {"slab": "The slab was cut from the bulk crystal, with 6 planes, of which the lowest 2 are held. Water was split on it, at places that were sought with the learned potential PET-MAD and ranked in r²SCAN+rVV10. Its back has the same ending, which is held too. The cell has r²SCAN+rVV10's own lattice constants. For this record DFT relaxed all but the 64 held atoms of the slab's 168 (Ga₄₈H₃₂O₈₈), in a periodic cell of 11.59 by 12.21 Å at 104° (1.37 nm²) that is 27.5 Å high.", "dft": "Plane-wave PAW DFT in our DFT code, with a cutoff of 540 eV (around which the plane waves fade out), the Γ point alone, Gaussian smearing of 0.01 eV and a dipole correction. Each gas is one molecule in a box, at the same cutoff. Structures were converged on r²SCAN+rVV10's own forces, to 0.03 eV/Å unless a doubt says otherwise, by our optimiser, in which a learned potential only chooses the next point. Each energy is then a single point with a search for lower electronic states, magnetic ones included. The values in HSE06-D3(BJ), rev-vdW-DF2, RPBE and ωB97M-V are such single points on r²SCAN+rVV10's structures, and not those methods' own minima or saddles. RPBE has no dispersion term, so can put a state that dispersion binds, as it does a large adsorbed molecule, far too high.", "search": "Paths were searched with the potential PET-MAD (PET-MAD-S 1.6, learned from r²SCAN without spin), with D3(BJ) added. From 32 choices of reacting atoms it relaxed 224 poses with the bonds half made, tried to climb from 32 of them to saddles, and drove the bonds from 20 other starts, and found 17 paths, repeats included. The choices were of these sorts: at an OH bonded to one Ga, with that group's own hydrogen; at an OH bonded to one Ga, with the proton of a neighbour, an OH bonded to one Ga; at an OH bonded to one Ga, with the proton of a neighbour, an OH bonded to two Ga; at an OH bonded to two Ga, with that group's own hydrogen, from a start that also touches an OH bonded to one Ga; at an OH bonded to one Ga, with that group's own hydrogen, from a start that also touches an OH bonded to two Ga. A second learned potential made 188 further searches for saddles and relaxed 200 poses of the adsorbed gas. 6 of the lowest paths were then tried in DFT. The record gives one that runs downhill from the gas if there is one, and otherwise the lowest, preferring those without side reactions. Each saddle has a negative curvature in DFT, and was followed down on both sides. A lower path, or another reaction altogether, may exist. Any barrier between the gas and the path's start wasn't searched for in DFT.", "zero_point_terms": "They are harmonic, from the vibrations of 8 atoms at and around the reacting bonds, with all the others held. Each is for r²SCAN+rVV10's own states, and needn't suit a method whose value is between others.", "warnings": "The optimiser's points go through the program's interface for dynamics, which can warn of a trajectory's energy whenever the search jumps to an unrelated structure. A real change of electronic state at a given structure shows against its single point, and is then listed as a doubt."}, "known_errors": ["This sort of step missed our check against measurements. Against 4 measured apparent activation energies, of silanes with silica's OH and of water with Al–CH₃, with zero-point terms added, r²SCAN+rVV10 was off by 0.27 eV on average (31% of their mean size), and too low in 2. On the same structures the error was 0.26 eV (30%) in HSE06-D3(BJ), 0.28 eV (33%) in rev-vdW-DF2, 0.48 eV (56%) in RPBE. Of 5 differences over 0.3 eV between those cases, r²SCAN+rVV10 had the right sign in 3, and was off by 0.45 eV (55%) on average. One reference was measured in supercritical CO₂, and one is our slope through two measured rates. No barrier of a metal precursor, or on a nitride, was checked. As a rough test of energies, one molecule's ligand exchanges in r²SCAN+rVV10 released this share of a whole cycle's measured heat, which includes the film's condensation: 72% for Al₂O₃.", "In 97 random steps of this kind, searched with one potential, a second search with twice the tries found a path more than 0.1 eV lower, or one with no barrier, in 16, where barriers averaged 0.9 eV. Three slower ones hadn't ended, and neither search can find a mechanism that wasn't among its routes.", "On our structures, mostly of non-metals, VASP's single points repeated 133 of r²SCAN+rVV10's barriers to 0.008 eV on average (1% of their mean size), and 159 reaction energies to 0.012 eV (1%). A finer k-mesh moved such values by under 0.01 eV on average (under 1%), and by 0.17 eV at most.", "Energies are electronic ones, extrapolated to no smearing, with no zero-point, thermal or entropy terms and no spin–orbit coupling. They hold for this slab and coverage, and the slab's size wasn't varied for this case."], "doubts": ["Some of these results are doubtful; see the notes after them."], "reacting_bonds": {"site_and_mechanism": "at an OH bonded to one Ga, with that group's own hydrogen", "bonds_to_form": ["H168–Cl170", "Zr169–O154"], "bonds_to_break": ["O154–H168"], "bonds_free_to_break_or_stay": ["Zr169–Cl170"]}, "outcome": "One saddle was found on the path. The path's largest rise is from the adsorbed complex to the products apart.", "values": [{"quantity": "barrier"}, {"quantity": "saddle's energy from the gas"}, {"quantity": "reverse barrier"}, {"quantity": "largest rise, with further reactions", "definition": "Each method's own largest rise from one state to a later one, between the reactants and the products, among the states that it calculated. In r²SCAN+rVV10 it's from the adsorbed complex to the products apart. It isn't that of the equation as written, since other bonds have changed too (in the surface after the step, Ga125–Cl173, O136–Zr169 and O156–Zr169 formed, and Zr169–Cl173 parted).", "eV": {"r²SCAN+rVV10": 0.98, "HSE06-D3(BJ)": 0.98, "rev-vdW-DF2": 0.88, "RPBE": 1.11, "ωB97M-V": 0.96}, "agreement": "The slab's 4 methods with dispersion span 0.10 eV, or 10% of r²SCAN+rVV10's value.", "zero_point_term_to_add_eV": {"r²SCAN+rVV10": -0.13}}, {"quantity": "adsorption energy", "definition": "The energy of the adsorbed complex less that of the reactants apart. It's negative where the gas binds, before it reacts. Only places near the reacting sites were searched.", "eV": {"r²SCAN+rVV10": -2.45, "HSE06-D3(BJ)": -2.57, "rev-vdW-DF2": -2.08, "RPBE": -0.78, "ωB97M-V": -2.57}, "agreement": "The slab's 4 methods with dispersion agree on the sign, and span 0.49 eV, or 20% of r²SCAN+rVV10's value. RPBE, without dispersion, has the same sign as r²SCAN+rVV10.", "zero_point_term_to_add_eV": {"r²SCAN+rVV10": 0.03}}, {"quantity": "reaction energy, with further reactions", "definition": "The energy of the products apart less that of the reactants apart. It's negative where the step releases energy. The surface after was relaxed from this path's end, and may not be in its lowest form. It isn't that of the equation as written, since other bonds have changed too (in the surface after the step, Ga125–Cl173, O136–Zr169 and O156–Zr169 formed, and Zr169–Cl173 parted).", "eV": {"r²SCAN+rVV10": -1.47, "HSE06-D3(BJ)": -1.59, "rev-vdW-DF2": -1.2, "RPBE": -0.07, "ωB97M-V": -1.61}, "agreement": "The slab's 4 methods with dispersion agree on the sign, and span 0.41 eV, or 28% of r²SCAN+rVV10's value. RPBE, without dispersion, has the same sign as r²SCAN+rVV10.", "zero_point_term_to_add_eV": {"r²SCAN+rVV10": -0.1}}, {"quantity": "reaction energy to the lowest product found", "definition": "The same equation's energy, to the lowest product of a separate search over sites and conformers, which a learned potential proposed and DFT relaxed. No path to that product was calculated. This case's series take this value. Its route or site, before it relaxed: with the Zr set on two O of the face's, in a search over the places beside its anchor. In it O135 is bonded to Ga109, Ga127 and Zr169; Zr169 is bonded to O135, O155, O153, Cl170, Cl172 and Cl173.", "eV": {"r²SCAN+rVV10": -2.01, "HSE06-D3(BJ)": -2.15, "rev-vdW-DF2": -1.68, "RPBE": -0.54, "ωB97M-V": -2.22}, "agreement": "The slab's 4 methods with dispersion agree on the sign, and span 0.54 eV, or 27% of r²SCAN+rVV10's value. RPBE, without dispersion, has the same sign as r²SCAN+rVV10."}, {"quantity": "reaction energy before anything leaves", "definition": "The energy of the path's end less that of the reactants apart.", "eV": {"r²SCAN+rVV10": -1.94, "HSE06-D3(BJ)": -2.04, "rev-vdW-DF2": -1.6, "RPBE": 0.02, "ωB97M-V": -2.02}, "agreement": "The slab's 4 methods with dispersion agree on the sign, and span 0.44 eV, or 23% of r²SCAN+rVV10's value.", "zero_point_term_to_add_eV": {"r²SCAN+rVV10": -0.05}}, {"quantity": "desorption energy of what leaves, with further reactions", "definition": "The energy of the products apart less that of the path's end. It includes the surface's relaxation afterwards, and no barrier to it was searched for. It isn't that of the equation as written, since other bonds have changed too (in the surface after the step, Ga125–Cl173, O136–Zr169 and O156–Zr169 formed, and Zr169–Cl173 parted).", "eV": {"r²SCAN+rVV10": 0.47, "HSE06-D3(BJ)": 0.45, "rev-vdW-DF2": 0.41, "RPBE": -0.08, "ωB97M-V": 0.41}, "agreement": "The slab's 4 methods with dispersion agree on the sign, and span 0.06 eV, or 13% of r²SCAN+rVV10's value. RPBE, without dispersion, has the opposite sign to r²SCAN+rVV10.", "zero_point_term_to_add_eV": {"r²SCAN+rVV10": -0.05}}], "states": {"about": "All of these are r²SCAN+rVV10's, unless a key names another method. An atom's number is its place in the cell, and a bonded neighbour is any atom within about 1.3 times the sum of the covalent radii, which at a saddle can be a mere contact. Energies count from the surface before the step, with any arriving gas far away. An imaginary wavenumber is from DFT's curvature along a direction that the optimiser's model gave, so its size is a lower limit. Stiff vibrations are the harmonic ones above 1300 cm⁻¹, of the atoms around the reacting bonds alone. A slab's gap and edges are those of the whole thin slab at its k-points, surface states and underside included, so they aren't the material's own. Where a molecule has no bound empty level, its LUMO is a state of its box. The dipole is the whole cell's, and is positive where its positive end is on top.", "in_order": [{"state": "the surface before the step", "is": "a minimum", "lengths_Å": {"O154–H168": 0.96}, "stiff_vibrations_per_cm": [3849], "bonded_neighbours_Å": {"O154": "H168 0.96, Ga126 1.89", "H168": "O154 0.96"}, "bader_charges_e": {"O154": -1.26, "H168": 0.58}, "gap_eV": {"r²SCAN+rVV10": 3.46, "HSE06-D3(BJ)": 4.69}, "band_edges_from_the_vacuum_eV": {"r²SCAN+rVV10": {"highest_filled": -6.92, "lowest_empty": -3.46}, "HSE06-D3(BJ)": {"highest_filled": -7.78, "lowest_empty": -3.09}}, "dipole_e_Å": -0.04}, {"state": "the arriving gas", "is": "a molecule of ZrCl₄", "lengths_Å": {"Zr169–Cl170": 2.32}, "bonded_neighbours_Å": {"Zr169": "Cl171 2.32, Cl170 2.32, Cl173 2.32, Cl172 2.32", "Cl170": "Zr169 2.32"}, "bader_charges_e": {"Zr169": 2.35, "Cl170": -0.59}, "homo_lumo_gap_eV": {"r²SCAN+rVV10": 5.3, "HSE06-D3(BJ)": 6.2}}, {"state": "the adsorbed complex", "is": "a minimum off the path, the lowest that was found with the gas whole, which may lie at another site", "energy_eV": -2.45, "lengths_Å": {"Zr169–Cl170": 2.49, "Zr169–O157": 2.21, "Zr169–O160": 2.21}, "stiff_vibrations_per_cm": [3829], "bonded_neighbours_Å": {"O157": "H163 1.00, Ga141 1.83, Zr169 2.21", "O160": "H165 0.99, Ga144 1.83, Zr169 2.21", "Zr169": "O157 2.21, O160 2.21, Cl173 2.36, Cl171 2.38, Cl170 2.49, Cl172 2.51", "Cl170": "Zr169 2.49"}, "bader_charges_e": {"O157": -1.32, "O160": -1.31, "Zr169": 2.54, "Cl170": -0.68, "sum over the atoms from the gas": -0.09}, "gap_eV": {"r²SCAN+rVV10": 3.29, "HSE06-D3(BJ)": 4.24}, "dipole_e_Å": -1.09, "other_bonds_since_the_reactants": "O157–Zr169 and O160–Zr169 formed"}, {"state": "the path's start", "is": "a minimum", "energy_eV": -2.4, "lengths_Å": {"H168–Cl170": 3.02, "Zr169–O154": 2.17, "O154–H168": 0.97, "Zr169–Cl170": 2.36}, "other_bonds_since_the_reactants": "Ga125–Cl173, O136–Zr169 and O156–Zr169 formed, and Zr169–Cl173 parted"}, {"state": "the saddle", "is": "a saddle", "energy_eV": -1.59, "lengths_Å": {"H168–Cl170": 1.36, "Zr169–O154": 1.98, "O154–H168": 1.51, "Zr169–Cl170": 3.12}, "angles_deg": {"O154–H168–Cl170": 151, "Zr169–Cl170–H168": 54, "H168–O154–Zr169": 94, "Cl170–Zr169–O154": 61}, "imaginary_wavenumber_per_cm": 85, "stiff_vibrations_per_cm": [1907], "bonded_neighbours_Å": {"O154": "Ga126 1.83, Zr169 1.98", "H168": "Cl170 1.36", "Zr169": "O154 1.98, O156 2.16, O136 2.40, Cl172 2.38, Cl171 2.45, Cl173 2.77, Cl170 3.12", "Cl170": "H168 1.36, Zr169 3.12"}, "bader_charges_e": {"O154": -1.26, "H168": 0.43, "Zr169": 2.55, "Cl170": -0.48}, "gap_eV": {"r²SCAN+rVV10": 3.22, "HSE06-D3(BJ)": 4.18}, "dipole_e_Å": -1.06, "other_bonds_since_the_reactants": "Ga125–Cl173, O136–Zr169 and O156–Zr169 formed"}, {"state": "the path's end", "is": "a minimum", "energy_eV": -1.94, "lengths_Å": {"H168–Cl170": 1.33, "Zr169–O154": 1.93, "O154–H168": 1.69, "Zr169–Cl170": 4.32}, "stiff_vibrations_per_cm": [2245], "bonded_neighbours_Å": {"O154": "Ga126 1.86, Zr169 1.93", "H168": "Cl170 1.33", "Zr169": "O154 1.93, O156 2.19, O136 2.42, Cl172 2.35, Cl171 2.48, Cl173 2.74", "Cl170": "H168 1.33"}, "bader_charges_e": {"O154": -1.23, "H168": 0.41, "Zr169": 2.53, "Cl170": -0.43}, "gap_eV": {"r²SCAN+rVV10": 3.32, "HSE06-D3(BJ)": 4.26}, "dipole_e_Å": -0.94, "other_bonds_since_the_reactants": "Ga125–Cl173, O136–Zr169 and O156–Zr169 formed"}, {"state": "the surface after the step", "is": "a minimum", "lengths_Å": {"Zr169–O154": 1.88}, "bonded_neighbours_Å": {"O154": "Ga126 1.84, Zr169 1.88", "Zr169": "O154 1.88, O156 2.20, O136 2.43, Cl172 2.36, Cl171 2.49, Cl173 2.80"}, "bader_charges_e": {"O154": -1.21, "Zr169": 2.52}, "gap_eV": {"r²SCAN+rVV10": 3.31, "HSE06-D3(BJ)": 4.27}, "band_edges_from_the_vacuum_eV": {"r²SCAN+rVV10": {"highest_filled": -7.81, "lowest_empty": -4.5}, "HSE06-D3(BJ)": {"highest_filled": -8.42, "lowest_empty": -4.16}}, "dipole_e_Å": -0.88, "other_bonds_since_the_reactants": "Ga125–Cl173, O136–Zr169 and O156–Zr169 formed, and Zr169–Cl173 parted"}, {"state": "the leaving gas", "is": "a molecule of HCl", "lengths_Å": {"H168–Cl170": 1.28}, "stiff_vibrations_per_cm": [2974], "bonded_neighbours_Å": {"H168": "Cl170 1.28", "Cl170": "H168 1.28"}, "bader_charges_e": {"H168": 0.29, "Cl170": -0.29}, "homo_lumo_gap_eV": {"r²SCAN+rVV10": 7.77, "HSE06-D3(BJ)": 8.29}}]}, "structures": {"about": "Positions in Å of the reacting groups and the atoms that hold them, with the vacuum along +z. The slab is periodic in its plane, so two bonded atoms may be printed a cell apart. The minima and saddles are r²SCAN+rVV10's.", "the path's start": "Ga125 14.66 3.98 15.69; Ga126 8.90 3.95 15.50; O136 11.75 5.96 15.74; O154 9.96 4.04 17.09; O156 10.38 7.64 17.02; H168 9.74 3.38 17.76; Zr169 10.92 5.76 18.00; Cl170 11.08 4.73 20.11; Cl171 8.57 6.29 18.68; Cl172 12.88 7.18 18.44; Cl173 13.03 3.92 17.55", "the saddle": "Ga125 14.68 3.98 15.69; Ga126 8.93 3.92 15.52; O136 11.74 5.92 15.71; O154 9.97 3.97 17.04; O156 10.96 7.61 17.25; H168 9.90 3.19 18.33; Zr169 10.80 5.55 17.88; Cl170 10.19 3.06 19.66; Cl171 8.59 6.28 18.66; Cl172 11.93 6.17 19.88; Cl173 13.07 3.99 17.60", "the path's end": "Ga125 14.66 4.01 15.69; Ga126 8.88 3.92 15.51; O136 11.68 5.90 15.67; O154 9.70 4.01 17.18; O156 11.19 7.62 17.31; H168 8.40 3.39 18.05; Zr169 10.63 5.57 17.83; Cl170 7.17 3.05 18.45; Cl171 8.51 6.69 18.46; Cl172 11.18 5.38 20.10; Cl173 12.92 4.07 17.62"}, "notes_on_the_results": {"doubts": ["By the path's start, Ga125–Cl173, O136–Zr169 and O156–Zr169 formed, and Zr169–Cl173 parted too. The equation doesn't show that, and the energies include it.", "This path's product lies 0.5 eV above the lowest that was found in r²SCAN+rVV10, so the rise to it is this path's alone, and the step's may be far lower."]}, "run_times": ["search for the step's paths with the learned potential PET-MAD and D3(BJ) (173 atoms): 6,503 s on 16 vCPUs (AMD EPYC).", "first guesses at the step's saddles with the learned potential PET-MAD and D3(BJ) (173 atoms): 751 s on 16 vCPUs (AMD EPYC).", "searches for saddles and their ends with a learned potential, and not DFT, 3 runs (173 atoms): 42 to 350 s each on one shared H100.", "turning groups about their bonds, with no energies: 3 s on 4 vCPUs (AMD EPYC).", "relaxations with a learned potential, and not DFT, 2 runs (171 to 173 atoms): 43 to 51 s each on one shared H100.", "checks of the proposed structures with the learned potential PET-MAD and D3(BJ), 2 runs (173 atoms): 32 to 967 s each on 8 vCPUs (AMD EPYC).", "r²SCAN+rVV10 relaxation in our DFT code, with the learned potential PET-MAD choosing the steps, 11 runs (168 to 173 atoms): 39 to 172 s each on 16 vCPUs (AMD EPYC, Intel Xeon).", "r²SCAN+rVV10 single point in our DFT code, with a search for lower electronic states, 14 runs (168 to 173 atoms): 55 to 319 s each on 16 vCPUs (AMD EPYC, AMD EPYC 9755, Intel Xeon, Intel Xeon Platinum 8488C).", "r²SCAN+rVV10 relaxation of a molecule in our DFT code, with the learned potential PET-MAD choosing the steps, 2 runs (2 to 5 atoms): 16 to 30 s each on 8 vCPUs (AMD EPYC, Intel Xeon).", "r²SCAN+rVV10 single point of a molecule in our DFT code, with a search for lower electronic states, 2 runs (2 to 5 atoms): 25 to 41 s each on 8 vCPUs (AMD EPYC, Intel Xeon).", "r²SCAN+rVV10 search for saddles and their ends in our DFT code, with the learned potential PET-MAD choosing the steps (173 atoms): 1,425 s on 16 vCPUs (AMD EPYC).", "search for the lowest product with the learned potential PET-MAD and D3(BJ) (173 atoms): 684 s on 16 vCPUs (AMD EPYC).", "relaxations with the learned potential PET-MAD and D3(BJ) (171 atoms): 177 s on 16 vCPUs (Intel Xeon).", "rev-vdW-DF2 single point in our DFT code, with a search for lower electronic states, 2 runs (168 to 171 atoms): 54 to 60 s each on 16 vCPUs (AMD EPYC).", "RPBE single point in our DFT code, with a search for lower electronic states, 2 runs (168 to 171 atoms): 49 to 87 s each on 16 vCPUs (Intel Xeon).", "HSE06-D3(BJ) single point in our DFT code, with a search for lower electronic states (171 atoms): 17 s on one H100.", "ωB97M-V single point in our DFT code, with a search for lower electronic states (171 atoms): 32 s on one H100.", "rev-vdW-DF2 single point of a molecule in our DFT code, with a search for lower electronic states, 2 runs (2 to 5 atoms): 18 to 29 s each on 8 vCPUs (AMD EPYC, Intel Xeon).", "RPBE single point of a molecule in our DFT code, with a search for lower electronic states, 2 runs (2 to 5 atoms): 8 to 14 s each on 8 vCPUs (AMD EPYC, Intel Xeon).", "HSE06-D3(BJ) single point of a molecule in our DFT code, with a search for lower electronic states, 2 runs (2 to 5 atoms): 18 to 32 s each on 8 vCPUs (AMD EPYC, Intel Xeon).", "ωB97M-V single point of a molecule in our DFT code, with a search for lower electronic states, 2 runs (2 to 5 atoms): 43 to 74 s each on 8 vCPUs (AMD EPYC, Intel Xeon).", "HSE06-D3(BJ) single point in our DFT code, with a search for lower electronic states (168 atoms): 18 s on one H200.", "ωB97M-V single point in our DFT code, with a search for lower electronic states (168 atoms): 33 s on one H200.", "rev-vdW-DF2 single points on 4 structures in our DFT code, with a search for lower electronic states (173 atoms): 448 s on 16 vCPUs (Intel Xeon).", "RPBE single points on 4 structures in our DFT code, with a search for lower electronic states (173 atoms): 147 s on 16 vCPUs (AMD EPYC).", "HSE06-D3(BJ) single points on 4 structures in our DFT code, with a search for lower electronic states (173 atoms): 67 s on one H100.", "ωB97M-V single points on 4 structures in our DFT code, with a search for lower electronic states (173 atoms): 141 s on one H100.", "r²SCAN+rVV10 force constants by finite differences in our DFT code, 5 runs (168 to 173 atoms): 157 to 879 s each on 16 vCPUs (AMD EPYC, Intel Xeon).", "r²SCAN+rVV10 force constants by finite differences in our DFT code, 2 runs (2 to 5 atoms): 61 to 84 s each on 8 vCPUs (AMD EPYC, Intel Xeon)."]}